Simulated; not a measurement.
{"formula": "BiMn2O5", "space_group": "Pbam", "property": "the electronic and static permittivities, Born charges and optical vibrations at Γ", "method": {"name": "the dielectric response, starting from the crystal as relaxed in BLYP", "program": "our DFT code", "run_in": "BLYP", "as_run": ["Our DFT code calculated the response to a field and the vibrations at Γ by perturbation theory in BLYP, for the relaxed crystal, in its magnetic order and averaged over that order's domains."], "by_quantity": ["birefringence: BLYP, of the electrons alone, at long wavelengths; in size", "refractive index: BLYP, of the electrons alone, at long wavelengths"], "in_general": "Perturbation theory gives the electronic permittivity and, except in most magnets, the Born charges. Where it can't take the ground state's functional, another stands in. Harmonic vibrations give the ions' part. Against measurements, r²SCAN's electronic permittivity was typically 5% off (HSE06's 2%), at worst 31% high or 66% low, and the top frequency 3%. Across 120 crystals, r²SCAN's static permittivity was typically 4% off below 20, and 21% above. Our DFT code gives the electrons' response and force constants. A repeat uses VASP. Our own scripts take slopes where runs give only forces or Berry phases, impose symmetry and sum rules, find the modes, and apply Gonze and Lee's formulas."}, "notes": ["Our DFT code calculated the response to a field and the vibrations at Γ by perturbation theory in BLYP, for the relaxed crystal, in its magnetic order and averaged over that order's domains."], "caution": "Some of these results are doubtful; see the notes after them.", "structure": {"cell": {"a": 7.735, "b": 8.675, "c": 5.834}, "sites": [["Bi", "4g", 0.1614, 0.3335, 0], ["Mn", "4e", 0, 0, 0.262], ["Mn", "4h", 0.0994, 0.6463, 0.5], ["O", "4f", 0, 0.5, 0.2877], ["O", "4g", 0.1515, 0.0545, 0], ["O", "4h", 0.1459, 0.0716, 0.5], ["O", "8i", 0.1098, 0.7981, 0.2563]], "relaxed_in": "BLYP", "starting_structure": "a measured one from the Crystallography Open Database"}, "values": {"electronic_permittivity": 9.75, "static_permittivity": 32.8, "refractive_index": 3.123, "birefringence": 0.14, "lowest_optical_vibration_at_Γ_in_cm⁻¹": 62, "highest_vibration_at_Γ_without_the_longitudinal_shift_in_cm⁻¹": 603, "highest_vibration_at_Γ_with_the_longitudinal_shift_in_cm⁻¹": 611}, "notes_on_the_results": {"notes": ["Electronic permittivity ε∞, with the ions held: 9.27 along a, 10.14 along b and 9.85 along c, with a mean of 9.75. Well below the gap and above the vibrations, the mean gives a refractive index of 3.123, and the birefringence is 0.140. In BLYP, whose gaps are usually too narrow, the least direct gap is only 0.85 eV, and spin–orbit coupling is left out, so the index and the figures that follow from it may be far off.", "Born charges in e, as means over directions, with their range over an element's sites: Bi +5.02, Mn +3.39 to +4.56, O −2.85 to −2.09.", "Static permittivity, with the ions free and the cell held: 31.7 along a, 38.3 along b and 28.4 along c, with a mean of 32.8. Of the 23.0 that the ions add to the mean, 3.84 comes from the vibration at 90 cm⁻¹ (kinetic energy 47% Bi, 31% Mn and 22% O), 3.38 from that at 71 cm⁻¹ (74% Bi and 17% Mn) and 2.82 from that at 354 cm⁻¹ (74% O and 26% Mn). The lowest vibration that adds 0.1 or more is at 62 cm⁻¹ (73% Bi, 14% Mn and 14% O), and adds 1.38. The polar vibrations' mean frequency, weighted by what each adds and taken over inverse squares, is 111 cm⁻¹.", "Optical vibrations at Γ, without the longitudinal shift, run from 62 to 603 cm⁻¹, and number 93. The lowest one's kinetic energy is 73% Bi, 14% Mn and 14% O, and the highest one's 84% O and 16% Mn. With the field that a long polar wave brings, the highest frequency in any direction is 611 cm⁻¹, and that vibration's kinetic energy is 75% O and 25% Mn."], "on_the_method": {"caveats": ["In BLYP, whose gaps are usually too narrow, the least direct gap is only 0.85 eV, and spin–orbit coupling is left out, so the index and the figures that follow from it may be far off."]}}, "run_times": {"this_calculation": ["Our DFT code, BLYP DFPT Γ-point phonons, permittivity and Born charges with their ground state (64 atoms, 36 k-points, 96-point k-mesh for the field's response in a reduced basis, spin-polarised): 4.6 h on 32 vCPUs (AMD EPYC)."]}}